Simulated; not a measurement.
{"step": "MoO(OH)Br2* + H* → MoOBr2* + H2O*", "face": "Mo₃Si(110)", "about": "Part of a network of reactions for the thermal atomic layer deposition of Mo3Si on itself. The slab was cut from the crystal at rev-vdW-DF2's lattice (a = 4.891 Å), and is 6.7 Å thick, with its lowest 44% of atoms held and Si outermost. In rev-vdW-DF2 it had the lowest surface energy of 15 endings of 5 low-index faces that aren't polar, each in its smallest cell, at chemical potentials midway between those of the film's equilibria with its two neighbouring solids. In rev-vdW-DF2's tests of this slab with Cl, CO and an adatom, a finer k-mesh than the energies' moved an energy of adsorption by up to 0.008 eV (0.5%), a wider cell (where the site was the same) by 0.005 eV (0.3%), and more held layers by 0.05 eV (3.1%), where the percentages are of those energies' mean size.", "method": "Plane-wave PAW DFT in our DFT code. rev-vdW-DF2 made the structures and vibrations, from starts that learned potentials proposed, and r²SCAN+rVV10, optB88-vdW and RPBE are single points on those structures. optB88-vdW is close kin to rev-vdW-DF2, so their agreement shows little, and RPBE has no dispersion, so it binds large fragments too weakly. A star marks what is adsorbed. Each fragment is alone in its cell on a clean face, where a film that grows is crowded and rough. Energies are electronic, with no zero-point energy unless they say so. The slab is Mo48Si24, with its lowest 32 atoms held, in a cell of 1.35 nm² by 25 Å, with a dipole correction. Its k-mesh is 2×2 shifted for structures and 3×3 shifted for energies, which are extrapolated from a Gaussian smearing of 0.2 eV. Each energy had a search for lower electronic states. rev-vdW-DF2's also tested for a magnet, and the other methods have spin only where it found one. Wavenumbers are with the slab held still, so by the reduced mass the stretch of a bond to one of its atoms is too low, by up to about half where that atom is much the lighter. Reactants and products are each at their lowest found, and apart, from runs that aren't among those timed here. Atoms count as bonded within 1.22 times the sum of their covalent radii plus 0.1 Å, and hollows of different stacking aren't told apart.", "search": "The learned potential PET-MAD began 18 scans and 40 guesses with the bonds half made, and refined the lowest. Another learned potential climbed from 32 copies of the lowest tops. DFT tried 3 of the lowest paths, and a lower one may exist. Moves between sites and conformers are taken to be faster than the step. One calculator jumped between all these structures, which is the likely cause of any warning on its trajectory's energy.", "known_errors": ["Against 15 barriers of small molecules on Ru, Rh, Ir and NiAl, derived from measurements (three are those of functionals that match molecular beams, one of them RPBE), the mean absolute error was 0.41 eV (46% of the mean size) in rev-vdW-DF2, 0.50 (55%) in r²SCAN+rVV10, 0.35 (39%) in optB88-vdW and 0.16 (18%) in RPBE. On average rev-vdW-DF2 put the 7 from the gas 0.56 eV (77%) too low, the 5 splittings on the surface 0.29 eV (31%) too low and the 3 recombinations 0.28 eV (22%) too high. In rev-vdW-DF2, 29 differences between them of over 0.2 eV (0.87 on average) were 58% off, and 86% had the right sign. So rev-vdW-DF2 missed our pass mark (0.2 eV and 25%, with differences under 50% off and 85% right in sign). RPBE met it. Trends between faces are barely tested. No measured case had a halogen, a precursor or a large ligand, or was on Mo or a silicide.", "In all 26 whole reactions that were checked against tabulated enthalpies (of metal halides, carbonyls and RuO₄), all four methods put the way from the gaseous precursor to the film too far uphill, by a mean 1.6 to 1.9 eV a molecule (47% to 57% of the mean size). Their spread doesn't show this error, and how it's shared among the steps is unknown.", "A random 162 steps were searched again on PET-MAD alone, about three times as hard and from another seed. In rev-vdW-DF2 its top was over 0.1 eV lower (about 14% of a typical barrier) in 24, and that much higher in 11. Only 10 of the lower ones were converged saddles that lead to the products, and those were at most 0.5 eV lower.", "As a test of the program alone, VASP made r²SCAN+rVV10 single points on the same structures for 1099 steps of smaller fragments without spin. Its barriers differed from our DFT code's by a mean 0.004 eV (0.6% of their mean size), and by at most 0.03."], "outcome": "The top is a saddle that was converged on DFT's forces, with a negative curvature along its mode. DFT relaxations from its two sides gave the structures before and after it. Those could stop at 0.05 eV/Å, so either may be a shelf and no true minimum.", "top_above_the_reactants_eV": {"rev-vdW-DF2": 1.58, "r²SCAN+rVV10": 1.66, "optB88-vdW": 1.55, "RPBE": 1.34, "range": "0.32 eV, 21% of their mean size (0.11 eV without RPBE)"}, "reaction_energy_eV": {"rev-vdW-DF2": 0.25, "r²SCAN+rVV10": 0.31, "optB88-vdW": 0.24, "RPBE": 0.05, "range": "0.26 eV, 122% of their mean size (0.07 eV without RPBE)", "signs": "agree"}, "rates": {"about": "By transition-state theory, at kT/h over the highest in free energy of the top and the two sides, with no tunnelling, diffusion or count of equivalent paths. Where two fragments meet, a constant is per site, and is to be multiplied by both coverages. The adsorbate's atoms vibrate harmonically on a rigid slab, with imaginary modes and those under 50 cm⁻¹ raised to that, which understates the entropy of what is loosely bound.", "°C": [200, 300, 400], "forward": {"rev-vdW-DF2_zero_point_change_to_the_top_eV": -0.11, "rev-vdW-DF2_prefactor_over_the_top_at_300_°C_per_s": "2.6e+13", "log10_rate_constant_per_s": {"rev-vdW-DF2": [-2.4, 0.5, 2.5], "r²SCAN+rVV10": [-3.2, -0.2, 1.9], "optB88-vdW": [-2.1, 0.7, 2.7], "RPBE": [0.2, 2.6, 4.3], "range": [3.4, 2.8, 2.4], "range_without_RPBE": [1.1, 0.9, 0.8]}}, "backward": {"rev-vdW-DF2_zero_point_change_to_the_top_eV": -0.19, "rev-vdW-DF2_prefactor_over_the_top_at_300_°C_per_s": "1.3e+12", "log10_rate_constant_per_s": {"rev-vdW-DF2": [0.0, 2.1, 3.6], "r²SCAN+rVV10": [-0.3, 1.9, 3.4], "optB88-vdW": [0.2, 2.3, 3.7], "RPBE": [0.4, 2.4, 3.9], "range": [0.7, 0.5, 0.5], "range_without_RPBE": [0.5, 0.4, 0.3]}}}, "in_rev-vdW-DF2": {"apart": {"MoO(OH)Br2*": "Mo to 3 Mo and 2 Si; Br to 1 Mo (×2); O to 1 Si; O to 1 Mo and 1 Si", "H*": "H to 3 Mo", "MoOBr2*": "Mo to 3 Mo and 2 Si; Br to 1 Mo and 1 Si; Br to 1 Mo; O to 1 Mo and 1 Si", "H2O*": "O to 1 Mo"}, "along_the_path": {"before": {"eV_against_the_top_on_the_structures_mesh": -0.61, "parting_Mo1–O4_Å": 2.26, "forming_O4–H7_Å": 2.21, "bonded": "Mo to 4 Mo and 2 Si; Br to 1 Mo; O to 1 Mo; O to 1 Si; H to 2 Mo and 1 Si"}, "top": {"eV_against_the_top_on_the_structures_mesh": 0.0, "parting_Mo1–O4_Å": 2.3, "forming_O4–H7_Å": 1.38, "bonded": "Mo to 3 Mo and 2 Si; Br to 1 Mo; O to 1 Mo; O to 1 Si; H to 1 Si"}, "after": {"eV_against_the_top_on_the_structures_mesh": -1.1, "parting_Mo1–O4_Å": 3.42, "forming_O4–H7_Å": 0.97, "bonded": "Mo to 3 Mo and 2 Si; Br to 1 Mo; O to 1 Mo; O to 1 Si"}}, "at_the_top": {"bonds_to_the_slab_Å": {"Mo1–Si(s)": [2.51, 2.65], "Mo1–Mo(s)": [2.81, 2.92, 3.41], "Br2–Mo(s)": [2.63], "O4–Mo(s)": [2.29], "O6–Si(s)": [1.7], "H7–Si(s)": [1.75]}, "own_bonds_Å": {"Mo1–Br2": 2.56, "Mo1–Br3": 2.57, "Mo1–O4": 2.3, "O4–H5": 0.98, "Mo1–O6": 1.91}, "bader_charge_e": -1.49, "bader_charges_e": {"Mo1": 1.16, "Br2": -0.42, "Br3": -0.48, "O4": -1.1, "H5": 0.57, "O6": -1.25, "H7": 0.04}, "work_function_eV": {"clean": 4.7, "with_it": 5.02}, "d_band_centre_of_the_bonded_atoms_when_clean_eV": -0.34, "largest_move_of_a_slab_atom_Å": 0.22, "wavenumbers_cm-1": "1173i 23 46 67 96 117 136 148 190 227 238 271 304 321 490 498 623 648 755 912 3590", "structure_Å": "Mo1 0.00 0.00 1.23; Br2 2.09 1.09 2.22; Br3 0.50 -1.88 2.90; O4 -2.19 -0.61 1.58; H5 -2.34 -1.32 2.24; O6 -0.95 1.63 1.56; H7 -3.26 0.15 1.16; Mo(s) 1.62 -1.28 -1.48; Mo(s) -0.40 0.12 -1.55; Mo(s) 2.01 1.36 -0.39; Si(s) -0.41 2.37 0.13; Si(s) -0.38 -2.18 0.04; Mo(s) -2.77 -1.17 -0.56; Si(s) -4.43 0.82 0.04"}}, "run_times": ["a search for a fragment's poses with the learned potential PET-MAD (78 atoms): 806 s on 16 vCPUs (AMD EPYC).", "a search for a step's saddles with the learned potential PET-MAD (79 atoms): 1,950 s on 16 vCPUs (AMD EPYC).", "rev-vdW-DF2 search for a saddle and its ends in our DFT code, with the learned potential PET-MAD choosing the steps, 2 runs (79 atoms): 919 to 8,735 s each on 16 vCPUs (AMD EPYC, Intel Xeon).", "rev-vdW-DF2 relaxation of a slab in our DFT code (72 atoms): 31 s on 16 vCPUs (AMD EPYC).", "rev-vdW-DF2 single point on a slab in our DFT code, with a search for lower electronic states, 3 runs (72 to 79 atoms): 15 to 428 s each on 16 vCPUs (AMD EPYC).", "r²SCAN+rVV10 single point on a slab in our DFT code, with a search for lower electronic states, 2 runs (72 to 79 atoms): 108 to 229 s each on 16 vCPUs (AMD EPYC).", "optB88-vdW single point on a slab in our DFT code, with a search for lower electronic states, 2 runs (72 to 79 atoms): 43 to 82 s each on 16 vCPUs (AMD EPYC).", "RPBE single point on a slab in our DFT code, with a search for lower electronic states, 2 runs (72 to 79 atoms): 35 to 77 s each on 16 vCPUs (AMD EPYC).", "searches for saddles and their ends with a learned potential, and not DFT (79 atoms): 15 s on one shared H100.", "rev-vdW-DF2 force constants of an adsorbate by finite differences in our DFT code, 2 runs (79 atoms): 393 to 450 s each on 16 vCPUs (AMD EPYC)."]}